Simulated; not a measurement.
{"formula": "MgAu2F8", "space_group": "C2/m", "property": "electric field gradients and quadrupole couplings", "method": {"name": "r²SCAN+rVV10", "program": "dft", "known_error": "These runs use's own PAW data, which differ from the ground state's."}, "notes": ["The gradients are for atoms at rest. Vzz is the tensor's principal value of largest size. A coupling is the size of eQVzz/h, for the isotope's tabulated quadrupole moment Q (Stone, IAEA, INDC(NDS)-0833, 2021). A site's number counts its element's sites in the structure's order.", "Spin–orbit coupling is left out, which can move the gradients at and beside Au. In our tests it moved some heavy elements' by next to nothing, and Bi's in Bi₂Se₃ by over half.", "The remaining notes are on the crystal's structure and ground state.", "In our tests on compounds of Rh, Ir, Pd, Pt or Au with oxygen or a halogen, the gap in r²SCAN+rVV10 was typically 30 to 50% narrower than HSE06's, which may itself be too wide."], "caution": "Some of these results are doubtful; see the notes after them.", "values": {"sites": {"Mg": {"Vzz_1e21_V_per_m2": -1.02, "asymmetry": 0.94, "isotope": "25Mg", "quadrupole_coupling_size_MHz": 4.91, "highest_NQR_line_MHz": 1.31}, "Au": {"Vzz_1e21_V_per_m2": -30.3, "asymmetry": 0.09, "Vzz_axis": "at 90° to its shortest bond (to F)", "isotope": "197Au", "quadrupole_coupling_size_MHz": 400, "highest_NQR_line_MHz": 200}, "F1": {"Vzz_1e21_V_per_m2": 20.5, "asymmetry": 0.13}, "F2": {"Vzz_1e21_V_per_m2": 25.2, "asymmetry": 0.08}, "F3": {"Vzz_1e21_V_per_m2": 21.1, "asymmetry": 0.21}}}, "structure": {"cell": {"a": 8.841, "b": 6.432, "c": 5.321, "beta": 102.71}, "sites": [["Mg", "2a", 0, 0, 0], ["Au", "4i", 0.3515, 0, 0.7438], ["F", "4i", 0.1317, 0, 0.7485], ["F", "4i", 0.4323, 0, 0.2565], ["F", "8j", 0.1427, 0.1983, 0.2373]], "relaxed_in": "r²SCAN+rVV10", "starting_structure": "a calculated one from the Alexandria database"}, "ground_state": {"method": "r²SCAN+rVV10", "program": "dft", "energy_above_hull_meV_per_atom": 21, "magnetic_order": "none"}, "notes_on_the_results": {"notes": ["By Löwdin's projections in the DFT code, Au's d orbitals hold 8.81 electrons, and dxy + dx²−y² − (dxz + dyz)/2 − dz² is −0.94, with z along the axis of Vzz. These counts move charge from anions to cations, so they compare only between sites with like neighbours, and to about 0.03 electron. A positive imbalance makes Vzz more positive, but uneven p orbitals, which aren't counted, often outweigh it.", "The gradient at Au is less sure than the known error says. Those of linear gold(I) were 11 to 38% too small, and those of square-planar gold(III) up to 1.9 mm/s off, most of all where the measured one is near zero.", "Where the asymmetry is near 1, Vzz's sign and axis say little.", "The remaining notes are on the crystal's structure and ground state.", "The crystal lies 21 meV per atom above another structure of this formula, a measured one (COD 1510402) in space group P2_1/c."]}, "run_times": {"this_property": ["r²SCAN+rVV10 single point with electric field gradients (11 atoms, 288 k-points): 39 s on 4 vCPUs (Intel Xeon).", "r²SCAN+rVV10 single point (11 atoms, 288 k-points): 14 s on 16 vCPUs (AMD EPYC).", "Together these used 6.3 vCPU-minutes."]}}